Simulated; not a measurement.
{"formula": "Ti6Bi2As", "space_group": "P-62m", "property": "plasma frequency and Fermi velocity", "method": {"name": "r²SCAN", "program": "The DFT code and BoltzTraP2 26.3.1", "known_error": "In our tests on 28 metals, its plasma frequencies missed the measured ones by 13% in the median and were mostly too high, most of all in the magnets Fe and FeSn, at 1.7 and 2.6 times the measured."}, "notes": ["BoltzTraP2 interpolated the bands from 273 irreducible k-points. The sums over the Fermi surface are at 300 K, without spin–orbit coupling. The plasma frequency is Drude's, unscreened. All electrons are taken to have one mean free path λ, which isn't calculated. Correlations that make electrons heavier are left out."], "values": {"plasma_frequency_eV": 1.78, "rms_fermi_velocity_1e5_m_per_s": 1.72, "resistivity_times_mean_free_path_1e-16_ohm_m2": 28.3, "lowest_plasma_frequency_eV": 1.5, "highest_plasma_frequency_eV": 2.24, "resistivity_times_mean_free_path_along_best_axis_1e-16_ohm_m2": 17.5, "resistivity_times_mean_free_path_along_worst_axis_1e-16_ohm_m2": 40.8}, "structure": {"cell": {"a": 7.265, "c": 3.674}, "sites": [["Ti", "3f", 0.2388, 0, 0], ["Ti", "3g", 0.6308, 0, 0.5], ["Bi", "2c", "1/3", "2/3", 0], ["As", "1b", 0, 0, 0.5]], "relaxed_in": "r²SCAN", "starting_structure": "a calculated one from the Alexandria database"}, "ground_state": {"method": "r²SCAN", "program": "dft", "energy_above_hull_meV_per_atom": 30, "magnetic_order": "none"}, "notes_on_the_results": {"notes": ["The plasma frequency is 1.50 eV in the ab plane and 2.24 along c, with a root mean square of 1.78. On their own k-mesh, these sums have 0.76 states per eV and atom at the Fermi level.", "The resistivity times λ is 40.8 × 10⁻¹⁶ Ω m² in the ab plane and 17.5 along c, with a harmonic mean of 28.3."]}, "run_times": {"this_property": ["r²SCAN single point with band energies, 2 runs (9 atoms, 396 k-points): 25 s (bands at 56 k-points) and 30 s (bands at 120 k-points) on 4 vCPUs (AMD EPYC).", "r²SCAN single point with band energies, 3 runs (9 atoms, 396 k-points): from 13 s (bands at 273 k-points) to 23 s (bands at 320 k-points) on 16 vCPUs (AMD EPYC), summing to 56 s.", "BoltzTraP2, band interpolation and Boltzmann transport, 3 runs (9 atoms, 7 bands): from 4 s (120 irreducible k-points) to 5 s (273 irreducible k-points) on 4 vCPUs (Intel Xeon), summing to 14 s.", "Together these used 20 vCPU-minutes."]}}